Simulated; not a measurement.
{"material": "amorphous AlBO₃ on 4H-SiC", "family": "amorphous insulators on GaN and silicon carbide", "design": {"channel": "4H-SiC", "host": "Al", "guest": "B", "share": 0.5, "nitrogen": 0}, "what": "one periodic stack of amorphous AlBO₃ and 4H-SiC(0001), with two interfaces", "formula": "Al24B24C120H24O84Si120", "method": "Quenched from the melt with the learned potential PET-MAD, and partly relaxed in r²SCAN with the channel's inner planes held. The barriers use this stack's line-up, HSE06 edges for the channel, and dielectric-dependent PBE0 edges for the vibrating glass. The channel is two mirrored halves, whose backs are capped with hydrogen and face each other across a gap.", "check_against_measurements": {"summary": "Barriers for holes were compared with 18 photoemission values from three groups, mostly of simple oxides on GaN. A change of insulator within one group's values was 0.63 eV off, against 1.03 eV for predicting no change, but among the metal oxides alone it was hardly better than predicting no change. Barriers for electrons failed the same check (1.6 eV off, no better than no change), and oxynitrides, the interface's own dipole and the other properties are unchecked.", "properties": {"barrier for holes": {"bar": "missed, with an error in a change of 0.63 eV, where 0.5 was allowed and predicting no change gives 1.03", "least_change_taken_as_resolved": "0.65 eV"}}, "failed": {"barrier for electrons": "an error in a change of 1.63 eV, against a bar of 0.50 and 1.60 for predicting no change"}}, "known_limit": "Against 12 measured cases on GaN and SiC, ten of this method's conduction edges were within about 0.8 eV, as often high as low. MgO's was about 3 eV too low, and that of an oxide of Al and Ti 1.5 eV too high. So a change in the barrier for electrons between insulators was no better than predicting none.", "caveats": ["By our own rule, a cell is partly crystallised if its cations' strongest Bragg peak is over half a perfect crystal's. Glassy ones have 0.15 to 0.4 of it, and some lie between.", "The hybrid's gaps of these glasses can miss those of real films by about 2 eV either way. Silica's is 9.9 eV against a measured 8.9 (Afanas'ev and Stesmans, 2000), and MgO's barriers on GaN are 2.3 eV for holes and 0.1 for electrons, against a measured 1.2 and 2.8 (Supardan and colleagues, 2019)."], "against_photoemission": "This very pair wasn't compared. In the check's Al₂O₃ on 4H-SiC, the insulator's conduction edge over the channel's valence edge is 0.82 eV below one group's measured value, and the barrier for holes is 0.71 eV above one group's measured value. In the check's Al₂Hf₂O₇ on 4H-SiC, the insulator's conduction edge over the channel's valence edge is 0.24 eV below one group's measured value, and the barrier for holes is 1.01 eV above one group's measured value. This design may miss by another amount.", "quench_ps": 13.8, "partly_crystallised": false, "strongest_bragg_peak_of_the_cations": 0.153, "barriers_ev": {"electrons": 0.933, "holes": 4.416}, "r2scan_gap_at_one_k_point_ev": 2.881, "largest_force_left_ev_angstrom": 0.078, "structure_from_learned_potential": {"lattice_angstrom": [[9.228, 5.328, 0.0], [-9.228, 5.328, 0.0], [0.0, 0.0, 46.462]], "sites_fractional": [["Si", 0.0025, 0.5007, 0.5903], ["Si", 0.1681, 0.8405, 0.5916], ["Si", 0.9987, 0.0011, 0.5881], ["Si", 0.1636, 0.3403, 0.5908], ["Si", 0.3368, 0.6723, 0.5905], ["Si", 0.3365, 0.1707, 0.5909], ["Si", 0.4993, 0.5046, 0.5902], ["Si", 0.6675, 0.8363, 0.5883], ["Si", 0.4993, 0.0057, 0.5895], ["Si", 0.6685, 0.3393, 0.5884], ["Si", 0.8326, 0.6687, 0.5911], ["Si", 0.8317, 0.1679, 0.5891], ["C", 0.1681, 0.6716, 0.5778], ["C", 0.3333, 0.0036, 0.576], ["C", 0.1675, 0.1718, 0.5779], ["C", 0.3319, 0.5028, 0.5763], ["C", 0.5016, 0.8391, 0.576], ["C", 0.5002, 0.3376, 0.5765], ["C", 0.6674, 0.6693, 0.576], ["C", 0.8333, 0.002, 0.5753], ["C", 0.6663, 0.1704, 0.576], ["C", 0.8372, 0.5046, 0.5766], ["C", 0.9997, 0.8346, 0.5766], ["C", 0.9978, 0.3341, 0.5756], ["Si", 0.167, 0.6678, 0.5365], ["Si", 0.3331, 0.0003, 0.5359], ["Si", 0.1672, 0.1681, 0.5363], ["Si", 0.3328, 0.5003, 0.536], ["Si", 0.4998, 0.8341, 0.5356], ["Si", 0.4996, 0.3339, 0.5359], ["Si", 0.6668, 0.6669, 0.5357], ["Si", 0.8332, 0.0001, 0.5351], ["Si", 0.6664, 0.1672, 0.5355], ["Si", 0.8345, 0.5012, 0.5359], ["Si", 0.9999, 0.833, 0.536], ["Si", 0.9997, 0.3335, 0.5356], ["C", 0.1667, 0.5, 0.5222], ["C", 0.3333, 0.8333, 0.5222], ["C", 0.1667, 1.0, 0.5222], ["C", 0.3333, 0.3333, 0.5222], ["C", 0.5, 0.6667, 0.5222], ["C", 0.5, 0.1667, 0.5222], ["C", 0.6667, 0.5, 0.5222], ["C", 0.8333, 0.8333, 0.5222], ["C", 0.6667, 1.0, 0.5222], ["C", 0.8333, 0.3333, 0.5222], ["C", 0.0, 0.6667, 0.5222], ["C", 0.0, 0.1667, 0.5222], ["Si", 0.1667, 0.5, 0.4814], ["Si", 0.3333, 0.8333, 0.4814], ["Si", 0.1667, 1.0, 0.4814], ["Si", 0.3333, 0.3333, 0.4814], ["Si", 0.5, 0.6667, 0.4814], ["Si", 0.5, 0.1667, 0.4814], ["Si", 0.6667, 0.5, 0.4814], ["Si", 0.8333, 0.8333, 0.4814], ["Si", 0.6667, 1.0, 0.4814], ["Si", 0.8333, 0.3333, 0.4814], ["Si", 0.0, 0.6667, 0.4814], ["Si", 0.0, 0.1667, 0.4814], ["C", 0.1667, 0.6667, 0.4679], ["C", 0.3333, 0.0, 0.4679], ["C", 0.1667, 0.1667, 0.4679], ["C", 0.3333, 0.5, 0.4679], ["C", 0.5, 0.8333, 0.4679], ["C", 0.5, 0.3333, 0.4679], ["C", 0.6667, 0.6667, 0.4679], ["C", 0.8333, 0.0, 0.4679], ["C", 0.6667, 0.1667, 0.4679], ["C", 0.8333, 0.5, 0.4679], ["C", 0.0, 0.8333, 0.4679], ["C", 0.0, 0.3333, 0.4679], ["Si", 0.1667, 0.6667, 0.4272], ["Si", 0.3333, 0.0, 0.4272], ["Si", 0.1667, 0.1667, 0.4272], ["Si", 0.3333, 0.5, 0.4272], ["Si", 0.5, 0.8333, 0.4272], ["Si", 0.5, 0.3333, 0.4272], ["Si", 0.6667, 0.6667, 0.4272], ["Si", 0.8333, 0.0, 0.4272], ["Si", 0.6667, 0.1667, 0.4272], ["Si", 0.8333, 0.5, 0.4272], ["Si", 0.0, 0.8333, 0.4272], ["Si", 0.0, 0.3333, 0.4272], ["C", 1.0, 0.5, 0.4138], ["C", 0.1667, 0.8333, 0.4138], ["C", 0.0, 0.0, 0.4138], ["C", 0.1667, 0.3333, 0.4138], ["C", 0.3333, 0.6667, 0.4138], ["C", 0.3333, 0.1667, 0.4138], ["C", 0.5, 0.5, 0.4138], ["C", 0.6667, 0.8333, 0.4138], ["C", 0.5, 1.0, 0.4138], ["C", 0.6667, 0.3333, 0.4138], ["C", 0.8333, 0.6667, 0.4138], ["C", 0.8333, 0.1667, 0.4138], ["Si", 1.0, 0.5, 0.3731], ["Si", 0.1667, 0.8333, 0.3731], ["Si", 0.0, 0.0, 0.3731], ["Si", 0.1667, 0.3333, 0.3731], ["Si", 0.3333, 0.6667, 0.3731], ["Si", 0.3333, 0.1667, 0.3731], ["Si", 0.5, 0.5, 0.3731], ["Si", 0.6667, 0.8333, 0.3731], ["Si", 0.5, 1.0, 0.3731], ["Si", 0.6667, 0.3333, 0.3731], ["Si", 0.8333, 0.6667, 0.3731], ["Si", 0.8333, 0.1667, 0.3731], ["C", 0.1667, 0.6667, 0.3595], ["C", 0.3333, 0.0, 0.3595], ["C", 0.1667, 0.1667, 0.3595], ["C", 0.3333, 0.5, 0.3595], ["C", 0.5, 0.8333, 0.3595], ["C", 0.5, 0.3333, 0.3595], ["C", 0.6667, 0.6667, 0.3595], ["C", 0.8333, 0.0, 0.3595], ["C", 0.6667, 0.1667, 0.3595], ["C", 0.8333, 0.5, 0.3595], ["C", 0.0, 0.8333, 0.3595], ["C", 0.0, 0.3333, 0.3595], ["H", 0.1667, 0.6667, 0.3365], ["H", 0.3333, 0.0, 0.3365], ["H", 0.1667, 0.1667, 0.3365], ["H", 0.3333, 0.5, 0.3365], ["H", 0.5, 0.8333, 0.3365], ["H", 0.5, 0.3333, 0.3365], ["H", 0.6667, 0.6667, 0.3365], ["H", 0.8333, 0.0, 0.3365], ["H", 0.6667, 0.1667, 0.3365], ["H", 0.8333, 0.5, 0.3365], ["H", 0.0, 0.8333, 0.3365], ["H", 0.0, 0.3333, 0.3365], ["Si", 0.0014, 0.5004, 0.0003], ["Si", 0.1695, 0.838, 0.0008], ["Si", 0.9971, 0.0082, 0.9979], ["Si", 0.1666, 0.3338, 0.999], ["Si", 0.3396, 0.6718, 0.9993], ["Si", 0.3318, 0.1667, 0.9994], ["Si", 0.5011, 0.5004, 0.9997], ["Si", 0.6612, 0.834, 0.0001], ["Si", 0.4952, 0.9993, 0.002], ["Si", 0.664, 0.3317, 0.0006], ["Si", 0.8295, 0.6648, 0.0001], ["Si", 0.8298, 0.1674, 0.9977], ["C", 0.1695, 0.6689, 0.0132], ["C", 0.3309, 0.0018, 0.0149], ["C", 0.1665, 0.1677, 0.0133], ["C", 0.334, 0.5017, 0.0125], ["C", 0.4991, 0.8352, 0.015], ["C", 0.4988, 0.3329, 0.0136], ["C", 0.6667, 0.6689, 0.0134], ["C", 0.8289, 0.0015, 0.0127], ["C", 0.6661, 0.1672, 0.0132], ["C", 0.832, 0.4997, 0.0137], ["C", 0.9976, 0.8353, 0.0117], ["C", 0.9973, 0.3318, 0.0128], ["Si", 0.1677, 0.6671, 0.054], ["Si", 0.3325, 0.0002, 0.0547], ["Si", 0.1667, 0.1667, 0.0537], ["Si", 0.3333, 0.5001, 0.0535], ["Si", 0.4997, 0.8334, 0.0547], ["Si", 0.4994, 0.3331, 0.0541], ["Si", 0.667, 0.6672, 0.054], ["Si", 0.8327, 0.0008, 0.0535], ["Si", 0.6674, 0.167, 0.0541], ["Si", 0.8329, 0.4999, 0.0542], ["Si", 0.9993, 0.834, 0.0535], ["Si", 0.9992, 0.3325, 0.0536], ["C", 0.1667, 0.5, 0.0676], ["C", 0.3333, 0.8333, 0.0676], ["C", 0.1667, 1.0, 0.0676], ["C", 0.3333, 0.3333, 0.0676], ["C", 0.5, 0.6667, 0.0676], ["C", 0.5, 0.1667, 0.0676], ["C", 0.6667, 0.5, 0.0676], ["C", 0.8333, 0.8333, 0.0676], ["C", 0.6667, 1.0, 0.0676], ["C", 0.8333, 0.3333, 0.0676], ["C", 0.0, 0.6667, 0.0676], ["C", 0.0, 0.1667, 0.0676], ["Si", 0.1667, 0.5, 0.1084], ["Si", 0.3333, 0.8333, 0.1084], ["Si", 0.1667, 1.0, 0.1084], ["Si", 0.3333, 0.3333, 0.1084], ["Si", 0.5, 0.6667, 0.1084], ["Si", 0.5, 0.1667, 0.1084], ["Si", 0.6667, 0.5, 0.1084], ["Si", 0.8333, 0.8333, 0.1084], ["Si", 0.6667, 1.0, 0.1084], ["Si", 0.8333, 0.3333, 0.1084], ["Si", 0.0, 0.6667, 0.1084], ["Si", 0.0, 0.1667, 0.1084], ["C", 0.1667, 0.6667, 0.122], ["C", 0.3333, 0.0, 0.122], ["C", 0.1667, 0.1667, 0.122], ["C", 0.3333, 0.5, 0.122], ["C", 0.5, 0.8333, 0.122], ["C", 0.5, 0.3333, 0.122], ["C", 0.6667, 0.6667, 0.122], ["C", 0.8333, 0.0, 0.122], ["C", 0.6667, 0.1667, 0.122], ["C", 0.8333, 0.5, 0.122], ["C", 0.0, 0.8333, 0.122], ["C", 0.0, 0.3333, 0.122], ["Si", 0.1667, 0.6667, 0.1626], ["Si", 0.3333, 0.0, 0.1626], ["Si", 0.1667, 0.1667, 0.1626], ["Si", 0.3333, 0.5, 0.1626], ["Si", 0.5, 0.8333, 0.1626], ["Si", 0.5, 0.3333, 0.1626], ["Si", 0.6667, 0.6667, 0.1626], ["Si", 0.8333, 0.0, 0.1626], ["Si", 0.6667, 0.1667, 0.1626], ["Si", 0.8333, 0.5, 0.1626], ["Si", 0.0, 0.8333, 0.1626], ["Si", 0.0, 0.3333, 0.1626], ["C", 1.0, 0.5, 0.176], ["C", 0.1667, 0.8333, 0.176], ["C", 0.0, 0.0, 0.176], ["C", 0.1667, 0.3333, 0.176], ["C", 0.3333, 0.6667, 0.176], ["C", 0.3333, 0.1667, 0.176], ["C", 0.5, 0.5, 0.176], ["C", 0.6667, 0.8333, 0.176], ["C", 0.5, 1.0, 0.176], ["C", 0.6667, 0.3333, 0.176], ["C", 0.8333, 0.6667, 0.176], ["C", 0.8333, 0.1667, 0.176], ["Si", 1.0, 0.5, 0.2168], ["Si", 0.1667, 0.8333, 0.2168], ["Si", 0.0, 0.0, 0.2168], ["Si", 0.1667, 0.3333, 0.2168], ["Si", 0.3333, 0.6667, 0.2168], ["Si", 0.3333, 0.1667, 0.2168], ["Si", 0.5, 0.5, 0.2168], ["Si", 0.6667, 0.8333, 0.2168], ["Si", 0.5, 1.0, 0.2168], ["Si", 0.6667, 0.3333, 0.2168], ["Si", 0.8333, 0.6667, 0.2168], ["Si", 0.8333, 0.1667, 0.2168], ["C", 0.1667, 0.6667, 0.2303], ["C", 0.3333, 0.0, 0.2303], ["C", 0.1667, 0.1667, 0.2303], ["C", 0.3333, 0.5, 0.2303], ["C", 0.5, 0.8333, 0.2303], ["C", 0.5, 0.3333, 0.2303], ["C", 0.6667, 0.6667, 0.2303], ["C", 0.8333, 0.0, 0.2303], ["C", 0.6667, 0.1667, 0.2303], ["C", 0.8333, 0.5, 0.2303], ["C", 0.0, 0.8333, 0.2303], ["C", 0.0, 0.3333, 0.2303], ["H", 0.1667, 0.6667, 0.2534], ["H", 0.3333, 0.0, 0.2534], ["H", 0.1667, 0.1667, 0.2534], ["H", 0.3333, 0.5, 0.2534], ["H", 0.5, 0.8333, 0.2534], ["H", 0.5, 0.3333, 0.2534], ["H", 0.6667, 0.6667, 0.2534], ["H", 0.8333, 0.0, 0.2534], ["H", 0.6667, 0.1667, 0.2534], ["H", 0.8333, 0.5, 0.2534], ["H", 0.0, 0.8333, 0.2534], ["H", 0.0, 0.3333, 0.2534], ["O", 0.1352, 0.0624, 0.6658], ["O", 0.5192, 0.2365, 0.8626], ["O", 0.3988, 0.9248, 0.7246], ["B", 0.3271, 0.8909, 0.6953], ["O", 0.6275, 0.1409, 0.8327], ["B", 0.2049, 0.1144, 0.9091], ["O", 0.0811, 0.3925, 0.7754], ["O", 0.577, 0.8443, 0.7529], ["B", 0.5106, 0.671, 0.7956], ["O", 0.3055, 0.8341, 0.7823], ["B", 0.3086, 0.3262, 0.7216], ["O", 0.3365, 0.154, 0.9645], ["O", 0.907, 0.7126, 0.6857], ["O", 0.0052, 0.5186, 0.9656], ["O", 0.5112, 0.8186, 0.9226], ["O", 0.6101, 0.4465, 0.9119], ["O", 0.9783, 0.9919, 0.6236], ["B", 0.6842, 0.0724, 0.8463], ["O", 0.1536, 0.9902, 0.7878], ["B", 0.0145, 0.0343, 0.6505], ["B", 0.9505, 0.9042, 0.7337], ["B", 0.9231, 0.2767, 0.7766], ["Al", 0.4868, 0.9286, 0.8989], ["Al", 0.3341, 0.015, 0.789], ["O", 0.6101, 0.9776, 0.6651], ["O", 0.8095, 0.0823, 0.836], ["O", 0.0463, 0.1757, 0.8573], ["B", 0.8911, 0.8214, 0.8691], ["Al", 0.0757, 0.1412, 0.6942], ["Al", 0.2469, 0.6478, 0.8644], ["O", 0.8194, 0.1506, 0.6238], ["B", 0.018, 0.4779, 0.7862], ["O", 0.4965, 0.0195, 0.6248], ["O", 0.1183, 0.4649, 0.6687], ["O", 0.9785, 0.5863, 0.7188], ["B", 0.0695, 0.0125, 0.8028], ["O", 0.9867, 0.0334, 0.9641], ["O", 0.434, 0.1053, 0.7589], ["O", 0.7263, 0.4705, 0.7276], ["O", 0.5235, 0.0875, 0.9189], ["O", 0.437, 0.6777, 0.8682], ["Al", 0.76, 0.001, 0.646], ["O", 0.148, 0.3568, 0.6259], ["O", 0.807, 0.3442, 0.9139], ["O", 0.3422, 0.1676, 0.6256], ["O", 0.4923, 0.4883, 0.8631], ["O", 0.6761, 0.3583, 0.6231], ["B", 0.0965, 0.4393, 0.6404], ["Al", 0.3646, 0.0305, 0.9451], ["O", 0.6646, 0.8377, 0.6244], ["O", 0.3206, 0.3665, 0.7497], ["B", 0.4675, 0.0708, 0.7341], ["O", 0.8635, 0.1388, 0.7716], ["O", 0.5045, 0.524, 0.6247], ["B", 0.7274, 0.1972, 0.7176], ["O", 0.5243, 0.5033, 0.9655], ["O", 0.483, 0.0, 0.9675], ["O", 0.6477, 0.6892, 0.6694], ["Al", 0.2618, 0.482, 0.759], ["O", 0.3709, 0.6287, 0.7828], ["O", 0.6621, 0.4305, 0.6707], ["B", 0.545, 0.6444, 0.691], ["Al", 0.6045, 0.7983, 0.8527], ["O", 0.8748, 0.3689, 0.7863], ["Al", 0.7, 0.2183, 0.9385], ["O", 0.6637, 0.3313, 0.9642], ["O", 0.169, 0.838, 0.9648], ["O", 0.0288, 0.6644, 0.9167], ["O", 0.3592, 0.6803, 0.625], ["O", 0.3716, 0.6951, 0.9643], ["O", 0.973, 0.0242, 0.8162], ["Al", 0.7564, 0.9962, 0.7485], ["O", 0.9987, 0.8085, 0.7319], ["O", 0.4041, 0.2966, 0.7084], ["B", 0.6445, 0.3244, 0.6504], ["Al", 0.7707, 0.6254, 0.6606], ["B", 0.3969, 0.5301, 0.8676], ["Al", 0.2417, 0.5897, 0.6925], ["B", 0.5046, 0.781, 0.9505], ["O", 0.5904, 0.6217, 0.782], ["O", 0.8261, 0.1764, 0.961], ["O", 0.7698, 0.8089, 0.8637], ["O", 0.0869, 0.6164, 0.7923], ["O", 0.3028, 0.2431, 0.8956], ["O", 0.9209, 0.0567, 0.6682], ["B", 0.2248, 0.7191, 0.8028], ["Al", 0.6539, 0.4845, 0.9466], ["O", 0.345, 0.0052, 0.6802], ["O", 0.3937, 0.0975, 0.8212], ["O", 0.8442, 0.3329, 0.718], ["O", 0.0469, 0.328, 0.9131], ["O", 0.8304, 0.6426, 0.9633], ["B", 0.5684, 0.0608, 0.6507], ["Al", 0.1404, 0.816, 0.8959], ["O", 0.303, 0.8231, 0.8852], ["O", 0.6095, 0.9616, 0.8672], ["O", 0.1738, 0.8641, 0.6262], ["O", 0.2757, 0.6099, 0.7324], ["Al", 0.3851, 0.7784, 0.7524], ["O", 0.2502, 0.4522, 0.8703], ["B", 0.8477, 0.4639, 0.7222], ["O", 0.0152, 0.4872, 0.6253], ["Al", 0.6371, 0.7069, 0.7495], ["O", 0.2488, 0.7544, 0.6883], ["O", 0.1923, 0.3139, 0.7057], ["O", 0.634, 0.8251, 0.9652], ["Al", 0.502, 0.6702, 0.6418], ["O", 0.7409, 0.0806, 0.7186], ["O", 0.5666, 0.6181, 0.7181], ["Al", 0.4962, 0.3533, 0.8845], ["B", 0.9612, 0.7035, 0.711], ["B", 0.5086, 0.1607, 0.8394], ["O", 0.1556, 0.327, 0.9647], ["O", 0.5852, 0.1826, 0.7183], ["Al", 0.0186, 0.1926, 0.9434], ["O", 0.0153, 0.8379, 0.8729], ["O", 0.0676, 0.5513, 0.8737], ["O", 0.0765, 0.1123, 0.9127], ["O", 0.6075, 0.1953, 0.6624], ["Al", 0.2634, 0.0161, 0.6482], ["Al", 0.1409, 0.28, 0.8878], ["Al", 0.5822, 0.3516, 0.7063], ["O", 0.2275, 0.9962, 0.9146], ["O", 0.0205, 0.0416, 0.7252], ["Al", 0.9841, 0.4573, 0.9051], ["O", 0.8157, 0.8626, 0.7469], ["Al", 0.0107, 0.6742, 0.9528], ["B", 0.9447, 0.1027, 0.8388], ["O", 0.4181, 0.6262, 0.6794], ["O", 0.8293, 0.6669, 0.6258], ["O", 0.2638, 0.7224, 0.8295], ["O", 0.5642, 0.7685, 0.817]]}, "structure_after_r2scan": {"lattice_angstrom": [[9.228, 5.328, 0.0], [-9.228, 5.328, 0.0], [0.0, 0.0, 46.462]], "sites_fractional": [["Si", 0.0041, 0.4977, 0.5906], ["Si", 0.1678, 0.8357, 0.5911], ["Si", 0.9993, 0.9989, 0.5878], ["Si", 0.1645, 0.3364, 0.5899], ["Si", 0.3369, 0.6694, 0.5907], ["Si", 0.3353, 0.1663, 0.5913], ["Si", 0.4998, 0.5022, 0.5901], ["Si", 0.6674, 0.8348, 0.5886], ["Si", 0.5005, 0.0039, 0.5896], ["Si", 0.6692, 0.336, 0.5878], ["Si", 0.833, 0.6667, 0.5911], ["Si", 0.8334, 0.1665, 0.5889], ["C", 0.1684, 0.6683, 0.5778], ["C", 0.3341, 0.0008, 0.5764], ["C", 0.1681, 0.1687, 0.5777], ["C", 0.3327, 0.5007, 0.5764], ["C", 0.5016, 0.8373, 0.5765], ["C", 0.5, 0.3346, 0.577], ["C", 0.6677, 0.668, 0.5764], ["C", 0.8335, 0.9999, 0.5755], ["C", 0.6671, 0.1679, 0.576], ["C", 0.838, 0.5025, 0.577], ["C", 1.0, 0.8324, 0.5767], ["C", 0.9986, 0.332, 0.5755], ["Si", 0.1671, 0.667, 0.5364], ["Si", 0.3334, 1.0, 0.5359], ["Si", 0.1674, 0.1674, 0.5361], ["Si", 0.333, 0.5, 0.5359], ["Si", 0.4998, 0.8339, 0.5357], ["Si", 0.4993, 0.3333, 0.5359], ["Si", 0.667, 0.6669, 0.5358], ["Si", 0.833, 0.9996, 0.5351], ["Si", 0.6665, 0.1665, 0.5354], ["Si", 0.8349, 0.5009, 0.5359], ["Si", 0.9998, 0.8325, 0.5359], ["Si", 0.9997, 0.3332, 0.5354], ["C", 0.1667, 0.5, 0.5222], ["C", 0.3333, 0.8333, 0.5222], ["C", 0.1667, 1.0, 0.5222], ["C", 0.3333, 0.3333, 0.5222], ["C", 0.5, 0.6667, 0.5222], ["C", 0.5, 0.1667, 0.5222], ["C", 0.6667, 0.5, 0.5222], ["C", 0.8333, 0.8333, 0.5222], ["C", 0.6667, 1.0, 0.5222], ["C", 0.8333, 0.3333, 0.5222], ["C", 0.0, 0.6667, 0.5222], ["C", 0.0, 0.1667, 0.5222], ["Si", 0.1667, 0.5, 0.4814], ["Si", 0.3333, 0.8333, 0.4814], ["Si", 0.1667, 1.0, 0.4814], ["Si", 0.3333, 0.3333, 0.4814], ["Si", 0.5, 0.6667, 0.4814], ["Si", 0.5, 0.1667, 0.4814], ["Si", 0.6667, 0.5, 0.4814], ["Si", 0.8333, 0.8333, 0.4814], ["Si", 0.6667, 1.0, 0.4814], ["Si", 0.8333, 0.3333, 0.4814], ["Si", 0.0, 0.6667, 0.4814], ["Si", 0.0, 0.1667, 0.4814], ["C", 0.1667, 0.6667, 0.4679], ["C", 0.3333, 0.0, 0.4679], ["C", 0.1667, 0.1667, 0.4679], ["C", 0.3333, 0.5, 0.4679], ["C", 0.5, 0.8333, 0.4679], ["C", 0.5, 0.3333, 0.4679], ["C", 0.6667, 0.6667, 0.4679], ["C", 0.8333, 0.0, 0.4679], ["C", 0.6667, 0.1667, 0.4679], ["C", 0.8333, 0.5, 0.4679], ["C", 0.0, 0.8333, 0.4679], ["C", 0.0, 0.3333, 0.4679], ["Si", 0.1667, 0.6667, 0.4272], ["Si", 0.3333, 0.0, 0.4272], ["Si", 0.1667, 0.1667, 0.4272], ["Si", 0.3333, 0.5, 0.4272], ["Si", 0.5, 0.8333, 0.4272], ["Si", 0.5, 0.3333, 0.4272], ["Si", 0.6667, 0.6667, 0.4272], ["Si", 0.8333, 0.0, 0.4272], ["Si", 0.6667, 0.1667, 0.4272], ["Si", 0.8333, 0.5, 0.4272], ["Si", 0.0, 0.8333, 0.4272], ["Si", 0.0, 0.3333, 0.4272], ["C", 1.0, 0.5, 0.4138], ["C", 0.1667, 0.8333, 0.4138], ["C", 0.0, 0.0, 0.4138], ["C", 0.1667, 0.3333, 0.4138], ["C", 0.3333, 0.6667, 0.4138], ["C", 0.3333, 0.1667, 0.4138], ["C", 0.5, 0.5, 0.4138], ["C", 0.6667, 0.8333, 0.4138], ["C", 0.5, 1.0, 0.4138], ["C", 0.6667, 0.3333, 0.4138], ["C", 0.8333, 0.6667, 0.4138], ["C", 0.8333, 0.1667, 0.4138], ["Si", 1.0, 0.5, 0.3731], ["Si", 0.1667, 0.8333, 0.3731], ["Si", 0.0, 0.0, 0.3731], ["Si", 0.1667, 0.3333, 0.3731], ["Si", 0.3333, 0.6667, 0.3731], ["Si", 0.3333, 0.1667, 0.3731], ["Si", 0.5, 0.5, 0.3731], ["Si", 0.6667, 0.8333, 0.3731], ["Si", 0.5, 1.0, 0.3731], ["Si", 0.6667, 0.3333, 0.3731], ["Si", 0.8333, 0.6667, 0.3731], ["Si", 0.8333, 0.1667, 0.3731], ["C", 0.1667, 0.6667, 0.3595], ["C", 0.3333, 0.0, 0.3595], ["C", 0.1667, 0.1667, 0.3595], ["C", 0.3333, 0.5, 0.3595], ["C", 0.5, 0.8333, 0.3595], ["C", 0.5, 0.3333, 0.3595], ["C", 0.6667, 0.6667, 0.3595], ["C", 0.8333, 0.0, 0.3595], ["C", 0.6667, 0.1667, 0.3595], ["C", 0.8333, 0.5, 0.3595], ["C", 0.0, 0.8333, 0.3595], ["C", 0.0, 0.3333, 0.3595], ["H", 0.1667, 0.6667, 0.3365], ["H", 0.3333, 0.0, 0.3365], ["H", 0.1667, 0.1667, 0.3365], ["H", 0.3333, 0.5, 0.3365], ["H", 0.5, 0.8333, 0.3365], ["H", 0.5, 0.3333, 0.3365], ["H", 0.6667, 0.6667, 0.3365], ["H", 0.8333, 0.0, 0.3365], ["H", 0.6667, 0.1667, 0.3365], ["H", 0.8333, 0.5, 0.3365], ["H", 0.0, 0.8333, 0.3365], ["H", 0.0, 0.3333, 0.3365], ["Si", 0.0003, 0.4993, 0.9993], ["Si", 0.1707, 0.8345, 0.0008], ["Si", 0.996, 0.0019, 0.9986], ["Si", 0.1641, 0.3296, 0.9986], ["Si", 0.3385, 0.669, 0.9998], ["Si", 0.3309, 0.1634, 0.999], ["Si", 0.5, 0.4971, 0.9995], ["Si", 0.6613, 0.8309, 0.0004], ["Si", 0.5007, 0.0016, 0.0024], ["Si", 0.6642, 0.3297, 0.0011], ["Si", 0.8276, 0.661, 0.0004], ["Si", 0.8302, 0.1639, 0.9991], ["C", 0.1686, 0.666, 0.0129], ["C", 0.3326, 0.9993, 0.0143], ["C", 0.1659, 0.1646, 0.0131], ["C", 0.3326, 0.4983, 0.0121], ["C", 0.4993, 0.8345, 0.0148], ["C", 0.4975, 0.3298, 0.0135], ["C", 0.6654, 0.666, 0.0135], ["C", 0.8292, 0.9978, 0.0132], ["C", 0.668, 0.1668, 0.0141], ["C", 0.8319, 0.4974, 0.0137], ["C", 0.9984, 0.8316, 0.0114], ["C", 0.9978, 0.3317, 0.0125], ["Si", 0.1674, 0.6664, 0.0539], ["Si", 0.3327, 0.9997, 0.0546], ["Si", 0.1667, 0.1664, 0.0536], ["Si", 0.3329, 0.4993, 0.0534], ["Si", 0.4998, 0.8335, 0.0547], ["Si", 0.499, 0.3324, 0.054], ["Si", 0.6667, 0.6666, 0.0541], ["Si", 0.8325, 0.9998, 0.0539], ["Si", 0.6676, 0.167, 0.0546], ["Si", 0.8329, 0.4992, 0.0542], ["Si", 0.9995, 0.8332, 0.0535], ["Si", 0.9993, 0.3328, 0.0536], ["C", 0.1667, 0.5, 0.0676], ["C", 0.3333, 0.8333, 0.0676], ["C", 0.1667, 1.0, 0.0676], ["C", 0.3333, 0.3333, 0.0676], ["C", 0.5, 0.6667, 0.0676], ["C", 0.5, 0.1667, 0.0676], ["C", 0.6667, 0.5, 0.0676], ["C", 0.8333, 0.8333, 0.0676], ["C", 0.6667, 1.0, 0.0676], ["C", 0.8333, 0.3333, 0.0676], ["C", 0.0, 0.6667, 0.0676], ["C", 0.0, 0.1667, 0.0676], ["Si", 0.1667, 0.5, 0.1084], ["Si", 0.3333, 0.8333, 0.1084], ["Si", 0.1667, 1.0, 0.1084], ["Si", 0.3333, 0.3333, 0.1084], ["Si", 0.5, 0.6667, 0.1084], ["Si", 0.5, 0.1667, 0.1084], ["Si", 0.6667, 0.5, 0.1084], ["Si", 0.8333, 0.8333, 0.1084], ["Si", 0.6667, 1.0, 0.1084], ["Si", 0.8333, 0.3333, 0.1084], ["Si", 0.0, 0.6667, 0.1084], ["Si", 0.0, 0.1667, 0.1084], ["C", 0.1667, 0.6667, 0.122], ["C", 0.3333, 0.0, 0.122], ["C", 0.1667, 0.1667, 0.122], ["C", 0.3333, 0.5, 0.122], ["C", 0.5, 0.8333, 0.122], ["C", 0.5, 0.3333, 0.122], ["C", 0.6667, 0.6667, 0.122], ["C", 0.8333, 0.0, 0.122], ["C", 0.6667, 0.1667, 0.122], ["C", 0.8333, 0.5, 0.122], ["C", 0.0, 0.8333, 0.122], ["C", 0.0, 0.3333, 0.122], ["Si", 0.1667, 0.6667, 0.1626], ["Si", 0.3333, 0.0, 0.1626], ["Si", 0.1667, 0.1667, 0.1626], ["Si", 0.3333, 0.5, 0.1626], ["Si", 0.5, 0.8333, 0.1626], ["Si", 0.5, 0.3333, 0.1626], ["Si", 0.6667, 0.6667, 0.1626], ["Si", 0.8333, 0.0, 0.1626], ["Si", 0.6667, 0.1667, 0.1626], ["Si", 0.8333, 0.5, 0.1626], ["Si", 0.0, 0.8333, 0.1626], ["Si", 0.0, 0.3333, 0.1626], ["C", 1.0, 0.5, 0.176], ["C", 0.1667, 0.8333, 0.176], ["C", 0.0, 0.0, 0.176], ["C", 0.1667, 0.3333, 0.176], ["C", 0.3333, 0.6667, 0.176], ["C", 0.3333, 0.1667, 0.176], ["C", 0.5, 0.5, 0.176], ["C", 0.6667, 0.8333, 0.176], ["C", 0.5, 1.0, 0.176], ["C", 0.6667, 0.3333, 0.176], ["C", 0.8333, 0.6667, 0.176], ["C", 0.8333, 0.1667, 0.176], ["Si", 1.0, 0.5, 0.2168], ["Si", 0.1667, 0.8333, 0.2168], ["Si", 0.0, 0.0, 0.2168], ["Si", 0.1667, 0.3333, 0.2168], ["Si", 0.3333, 0.6667, 0.2168], ["Si", 0.3333, 0.1667, 0.2168], ["Si", 0.5, 0.5, 0.2168], ["Si", 0.6667, 0.8333, 0.2168], ["Si", 0.5, 1.0, 0.2168], ["Si", 0.6667, 0.3333, 0.2168], ["Si", 0.8333, 0.6667, 0.2168], ["Si", 0.8333, 0.1667, 0.2168], ["C", 0.1667, 0.6667, 0.2303], ["C", 0.3333, 0.0, 0.2303], ["C", 0.1667, 0.1667, 0.2303], ["C", 0.3333, 0.5, 0.2303], ["C", 0.5, 0.8333, 0.2303], ["C", 0.5, 0.3333, 0.2303], ["C", 0.6667, 0.6667, 0.2303], ["C", 0.8333, 0.0, 0.2303], ["C", 0.6667, 0.1667, 0.2303], ["C", 0.8333, 0.5, 0.2303], ["C", 0.0, 0.8333, 0.2303], ["C", 0.0, 0.3333, 0.2303], ["H", 0.1667, 0.6667, 0.2534], ["H", 0.3333, 0.0, 0.2534], ["H", 0.1667, 0.1667, 0.2534], ["H", 0.3333, 0.5, 0.2534], ["H", 0.5, 0.8333, 0.2534], ["H", 0.5, 0.3333, 0.2534], ["H", 0.6667, 0.6667, 0.2534], ["H", 0.8333, 0.0, 0.2534], ["H", 0.6667, 0.1667, 0.2534], ["H", 0.8333, 0.5, 0.2534], ["H", 0.0, 0.8333, 0.2534], ["H", 0.0, 0.3333, 0.2534], ["O", 0.1287, 0.0366, 0.6661], ["O", 0.5046, 0.232, 0.8594], ["O", 0.3834, 0.8812, 0.7255], ["B", 0.3121, 0.8558, 0.6958], ["O", 0.681, 0.1648, 0.848], ["B", 0.1986, 0.1008, 0.9095], ["O", 0.075, 0.3461, 0.774], ["O", 0.5666, 0.8016, 0.7546], ["B", 0.4995, 0.6259, 0.7966], ["O", 0.3009, 0.7898, 0.7849], ["B", 0.3069, 0.2826, 0.7227], ["O", 0.3317, 0.1435, 0.964], ["O", 0.8976, 0.6786, 0.6863], ["O", 0.0044, 0.5221, 0.9644], ["O", 0.5074, 0.7967, 0.9223], ["O", 0.6083, 0.433, 0.9122], ["O", 0.9786, 0.9887, 0.6233], ["B", 0.6954, 0.0497, 0.8522], ["O", 0.1908, 0.976, 0.7988], ["B", 0.0127, 0.0201, 0.6505], ["B", 0.939, 0.8514, 0.7342], ["B", 0.9185, 0.2309, 0.7756], ["Al", 0.4646, 0.8934, 0.8988], ["Al", 0.361, 0.9778, 0.7942], ["O", 0.6295, 0.006, 0.667], ["O", 0.8019, 0.032, 0.8385], ["O", 0.0456, 0.1663, 0.8569], ["B", 0.8829, 0.7925, 0.8679], ["Al", 0.0652, 0.1017, 0.6961], ["Al", 0.2156, 0.6108, 0.8681], ["O", 0.825, 0.1514, 0.6237], ["B", 0.0104, 0.4327, 0.7835], ["O", 0.5007, 0.0192, 0.6258], ["O", 0.1111, 0.4351, 0.6691], ["O", 0.9639, 0.5344, 0.7161], ["B", 0.0933, 0.9916, 0.8099], ["O", 0.9817, 0.0164, 0.9644], ["O", 0.4525, 0.0575, 0.7625], ["O", 0.7101, 0.409, 0.7212], ["O", 0.4895, 0.0477, 0.9178], ["O", 0.4182, 0.6588, 0.87], ["Al", 0.7637, 0.0035, 0.6459], ["O", 0.1492, 0.347, 0.6252], ["O", 0.7644, 0.2809, 0.9147], ["O", 0.338, 0.1558, 0.6263], ["O", 0.4771, 0.4742, 0.8651], ["O", 0.6781, 0.3424, 0.6229], ["B", 0.0941, 0.4232, 0.6402], ["Al", 0.3464, 0.0073, 0.9459], ["O", 0.6624, 0.8379, 0.6254], ["O", 0.3297, 0.3319, 0.7504], ["B", 0.468, 0.0243, 0.7359], ["O", 0.8596, 0.0917, 0.773], ["O", 0.5055, 0.5199, 0.6249], ["B", 0.7196, 0.1431, 0.7157], ["O", 0.5211, 0.4972, 0.9652], ["O", 0.5051, 0.0221, 0.9671], ["O", 0.6474, 0.6873, 0.6705], ["Al", 0.258, 0.4391, 0.758], ["O", 0.3602, 0.5817, 0.7832], ["O", 0.6392, 0.4267, 0.668], ["B", 0.5399, 0.6258, 0.6912], ["Al", 0.59, 0.7614, 0.8542], ["O", 0.8676, 0.3238, 0.7833], ["Al", 0.6626, 0.1724, 0.943], ["O", 0.6619, 0.3244, 0.9648], ["O", 0.1774, 0.8362, 0.964], ["O", 0.9939, 0.6856, 0.9157], ["O", 0.3596, 0.6756, 0.6254], ["O", 0.3696, 0.6931, 0.9647], ["O", 0.9851, 0.0004, 0.8184], ["Al", 0.7474, 0.9488, 0.7504], ["O", 0.9805, 0.7498, 0.7338], ["O", 0.3927, 0.2436, 0.7085], ["B", 0.6264, 0.3232, 0.6489], ["Al", 0.7642, 0.6173, 0.6602], ["B", 0.3802, 0.5135, 0.8702], ["Al", 0.2322, 0.5602, 0.6927], ["B", 0.5031, 0.7687, 0.9508], ["O", 0.5823, 0.5802, 0.7828], ["O", 0.8199, 0.1608, 0.9626], ["O", 0.7553, 0.7683, 0.8655], ["O", 0.08, 0.5705, 0.7896], ["O", 0.2966, 0.2316, 0.8965], ["O", 0.9184, 0.0397, 0.6688], ["B", 0.2086, 0.6713, 0.8038], ["Al", 0.6504, 0.4747, 0.9472], ["O", 0.3362, 0.9714, 0.6803], ["O", 0.4569, 0.0502, 0.8243], ["O", 0.8353, 0.2791, 0.7124], ["O", 0.0197, 0.2887, 0.9138], ["O", 0.824, 0.6368, 0.9639], ["B", 0.5644, 0.0643, 0.652], ["Al", 0.1273, 0.812, 0.8952], ["O", 0.2777, 0.7913, 0.8858], ["O", 0.5975, 0.9277, 0.8678], ["O", 0.1728, 0.852, 0.6258], ["O", 0.2674, 0.5706, 0.7326], ["Al", 0.3746, 0.735, 0.7537], ["O", 0.2331, 0.4352, 0.8738], ["B", 0.8341, 0.4083, 0.7169], ["O", 0.0203, 0.4813, 0.6256], ["Al", 0.6256, 0.6616, 0.75], ["O", 0.2286, 0.7193, 0.6893], ["O", 0.1842, 0.2711, 0.7091], ["O", 0.6327, 0.819, 0.9654], ["Al", 0.5012, 0.6641, 0.6419], ["O", 0.7389, 0.0308, 0.7199], ["O", 0.5561, 0.5857, 0.7175], ["Al", 0.4901, 0.34, 0.8854], ["B", 0.9481, 0.655, 0.7108], ["B", 0.5428, 0.1522, 0.8443], ["O", 0.1455, 0.3132, 0.9643], ["O", 0.5786, 0.1282, 0.7181], ["Al", 0.0027, 0.1711, 0.9452], ["O", 0.0162, 0.8311, 0.8671], ["O", 0.0369, 0.5158, 0.8793], ["O", 0.0683, 0.093, 0.9128], ["O", 0.5733, 0.1938, 0.6643], ["Al", 0.2616, 0.9999, 0.6482], ["Al", 0.1293, 0.2574, 0.8894], ["Al", 0.565, 0.2881, 0.6998], ["O", 0.2206, 0.9849, 0.9137], ["O", 0.0145, 0.9869, 0.7248], ["Al", 0.9376, 0.3908, 0.9051], ["O", 0.8056, 0.8157, 0.7477], ["Al", 0.0043, 0.6757, 0.9515], ["B", 0.9446, 0.0754, 0.84], ["O", 0.4132, 0.6094, 0.6796], ["O", 0.8283, 0.6642, 0.626], ["O", 0.227, 0.6661, 0.8313], ["O", 0.5472, 0.7196, 0.8186]]}, "definitions": "The barrier for holes is the channel's valence edge less the insulator's, and that for electrons is the insulator's conduction edge less the channel's. By our own rule, the glass's valence edge passes over one filled level for every 20 anions, which in oxides usually puts it 0.2 to 0.7 eV under the highest, and with nitrogen can put it further. Its conduction edge passes over up to as many empty levels that are spread over fewer than ten atoms.", "run_times": ["r²SCAN and HSE06 on the channel's crystal (8 atoms): 8 s on 16 vCPUs (Intel Xeon).", "melt, quench and vibrations of the glass with PET-MAD, 6 runs (130 atoms): 977 to 2,703 s each on 4 vCPUs (AMD EPYC, Intel Xeon).", "r²SCAN relaxation of the glass in the DFT code, 6 runs (130 atoms): 220 to 573 s each on 16 vCPUs (AMD EPYC, Intel Xeon).", "levels of the glass in the DFT code, once with HSE06 and twice with dielectric-dependent PBE0, 6 runs (130 atoms): 246 to 554 s each on 16 vCPUs (AMD EPYC, Intel Xeon).", "melt and quench of the insulator on the channel with PET-MAD, 10 runs (300 atoms): 1,374 to 2,639 s each on 16 vCPUs (AMD EPYC, Intel Xeon).", "r²SCAN relaxation of the stack in the DFT code, 10 runs (396 atoms): 157 to 481 s each on 16 vCPUs (AMD EPYC, Intel Xeon)."]}